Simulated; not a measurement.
{"formula": "Ba4SrIr3O12", "space_group": "C2/m", "property": "relaxed structure and formation energy", "method": {"name": "r²SCAN", "program": "Our DFT code, and our DFT code for spin–orbit coupling, in r²SCAN's locally collinear form", "known_error": "On oxides and halides in our tests, it missed measured formation enthalpies by 0.07 eV per atom and volumes by 1% on average. Its competing phases and elements may have used any of our builds. Put on one zero, their energies agreed within 0.13 meV per atom in nine of ten, but about one magnetic run in fifty ended in another state."}, "notes": ["A learned potential took the relaxation's first steps, and DFT finished it. No distortion of lower symmetry was looked for, except any that an order of spins or orbitals brings, so the crystal may be unstable against one.", "The hull is built from a list of measured and predicted phases of these elements, in the same method. Most of those were relaxed by a learned potential and then loosely by DFT, which in a few left the potential's cell as it was.", "In our tests the cohesive energies of 22 transition metals missed by 0.4 eV per atom on average, and a compound carries its elements' errors in proportion.", "The states at the Fermi level are averaged over about 0.1 eV.", "A label such as Ba1 counts that element's sites, in the structure's order.", "The formation energy is relative to bcc Ba, fcc Sr (ferromagnetic in r²SCAN, unlike the real metal; the moments lower that metal by about 8 meV per Sr atom), fcc Ir and O₂ molecules.", "Our list of phases has no other structure of this formula, so none was compared.", "Without a U, r²SCAN can turn an insulating oxide or halide with moments into a metal.", "The magnetic orders were compared without spin–orbit coupling, which is strong on Ir, and can change which is lowest.", "r²SCAN can give a metal moments that are too large, or that the real one lacks, and can choose the wrong order."], "structure": {"cell": {"a": 10.307, "b": 5.952, "c": 10.828, "beta": 112.51}, "sites": [["Ba", "4i", 0.1288, 0, 0.3869], ["Ba", "4i", 0.2741, 0, 0.8498], ["Sr", "2a", 0, 0, 0], ["Ir", "2d", 0, 0.5, 0.5], ["Ir", "4i", 0.4344, 0, 0.2467], ["O", "4i", 0.2525, 0, 0.1097], ["O", "4i", 0.373, 0, 0.603], ["O", "8j", 0.0049, 0.267, 0.841], ["O", "8j", 0.1147, 0.2682, 0.6364]], "relaxed_in": "r²SCAN", "before_relaxation": {"source": "a guess, made by putting other elements into another crystal's structure, and relaxing or resizing it with learned potentials", "space_group": "C2/m", "cell": {"a": 10.342, "b": 5.944, "c": 10.733, "beta": 112.14}, "sites": [["Ba", "4i", 0.1289, 0, 0.3871], ["Ba", "4i", 0.2781, 0, 0.8578], ["Sr", "2a", 0, 0, 0], ["Ir", "2d", 0, 0.5, 0.5], ["Ir", "4i", 0.4323, 0, 0.2495], ["O", "4i", 0.2473, 0, 0.1144], ["O", "4i", 0.3722, 0, 0.6027], ["O", "8j", 0.0118, 0.2697, 0.844], ["O", "8j", 0.1166, 0.2668, 0.6334]]}}, "values": {"formation_energy_eV_per_atom": -2.064, "energy_above_hull_meV_per_atom": 5, "cohesive_energy_eV_per_atom": 5.33, "band_gap_eV": 0.0, "states_at_fermi_level_per_eV_per_atom": 0.34, "unenhanced_sommerfeld_coefficient_mJ_per_K2_per_mol_of_atoms": 0.79, "density_g_per_cm3": 7.61, "volume_Å3_per_atom": 15.34, "magnetic_order": "antiferromagnetic", "kind_of_order_is_decided_in_this_method": true, "net_moment_μB_per_formula_unit": 0.0, "formation_energy_with_spin_orbit_eV_per_atom": -2.077, "band_gap_with_spin_orbit_eV": 0.0, "states_at_fermi_level_with_spin_orbit_per_eV_per_atom": 0.46, "dimensions_of_bonding": 3, "is_polar": false, "nearest_neighbours_Å": {"Ir–O": 1.89, "Sr–O": 2.36, "Ba–O": 2.7}, "neighbours": {"Ba1": "11 O at 2.70 to 3.19 Å [1 more O at 3.68 Å]", "Ba2": "12 O at 2.77 to 3.53 Å and 3 Ir (1 at 3.54 and 2 at 3.58 Å) [distorted BaO₁₂ cuboctahedron]", "Sr": "6 O (4 at 2.36 and 2 at 2.41 Å) [SrO₆ octahedron, angles 85 to 95°]", "Ir1": "6 O (2 at 2.02 and 4 at 2.04 Å) and 2 Ir at 2.56 Å [IrO₆ octahedron, angles 85 to 95°]", "Ir2": "6 O at 1.89 to 2.06 Å and 1 Ir at 2.56 Å [IrO₆ octahedron, angles 84 to 95°]", "O1": "1 Ir at 1.89 Å, 1 Sr at 2.41 Å and 3 Ba (1 at 2.91 and 2 at 3.04 Å)", "O2 and O4": "2 Ir at 2.02 to 2.06 Å (77 to 79° apart) and 4 Ba at 2.70 to 3.20 Å", "O3": "1 Ir at 1.92 Å, 1 Sr at 2.36 Å and 4 Ba (2 at 2.79 to 2.81 and 2 at 3.17 to 3.53 Å)"}, "shortest_distances_of_other_pairs_Å": {"Ba–Sr": 3.74, "Ba–Ba": 3.96}, "lowest_mixture_of_other_formulas": [{"formula": "BaIrO3", "space_group": "Pnma", "share_of_atoms": 0.5, "formation_energy_eV_per_atom": -1.826, "structure_is_from": "our own calculations"}, {"formula": "Ba2SrIrO6", "space_group": "C2/m", "share_of_atoms": 0.5, "formation_energy_eV_per_atom": -2.312, "structure_is_from": "our own calculations"}], "energy_above_that_mixture_meV_per_atom": 5}, "notes_on_the_results": {"notes": ["The values with spin–orbit coupling rest on a further run, with no atom moved and the spins started along c. All the others leave it out. In our tests on six compounds, our DFT code and VASP differed by 0.01 eV per atom on average in the coupling's effect on the formation energy. The states vary steeply with energy near the Fermi level, so their average can be far from the density at that level itself.", "Through its 11 O, Ba1 shares faces with 7 Ba and 5 Ir, edges with 1 Sr and 1 Ir, and corners with 8 Ba and 3 Ir. Through its 12 O, Ba2 shares faces with 7 Ba, 3 Sr and 4 Ir, and corners with 8 Ba and 3 Ir. Through its 6 O, Sr shares faces with 6 Ba, edges with 2 Ba, and corners with 6 Ir. Through its 6 O, Ir1 shares faces with 6 Ba and 2 Ir, and corners with 6 Ba. Through its 6 O, Ir2 shares faces with 6 Ba and 1 Ir, an edge with 1 Ba, and corners with 3 Ba and 3 Sr.", "The BaIrO₃ in the mixture lies 11 meV per atom below a measured form, which is in space group C2/m (COD 4124001).", "The relaxed crystal is itself among the listed phases, one built by analogy with a form of Ba₄NdIr₃O₁₂.", "Its Fermi level lies about 0.3 eV below a gap of about 0.3 eV, with 6 holes between them for every 40 atoms.", "The spins' common axis was held where it started, and another may be lower in energy.", "With spin–orbit coupling, Ir's spin density can point many ways within each atom, and r²SCAN has no unique form for that. The run with it takes the locally collinear form, which follows the spin's direction at each point. The gap and Ir's spin can depend strongly on that choice, and on the code. The projected form, which is our DFT code's default and takes only the spin along one axis, tends to give narrower gaps, and the multicollinear form wider ones. None is known to be the most accurate. We haven't tested this form's energies or densities of states against another code."]}, "run_times": {"relaxation_and_ground_state": ["The learned potential PET-MAD, first guess at the structure, which DFT may not use (20 atoms): 10 s on 4 vCPUs (Intel Xeon).", "Our DFT code, r²SCAN single point (20 atoms, 32 k-points, spin-polarised): 25 s on 4 vCPUs (AMD EPYC).", "Our DFT code, r²SCAN single point, 18 runs: from 7 s (20 atoms, 108 k-points, light settings) to 81 s (40 atoms, 162 k-points, spin-polarised) on 16 vCPUs (AMD EPYC), summing to 8.9 min.", "Our DFT code, r²SCAN relaxation, 2 runs (spin-polarised): 41 s (20 atoms, 147 k-points, 6 steps) and 1.9 min (40 atoms, 80 k-points, 8 steps) on 16 vCPUs (AMD EPYC).", "Our DFT code, r²SCAN single point with band energies (40 atoms, 162 k-points, bands at 112 k-points, spin-polarised): 2.6 min on 16 vCPUs (AMD EPYC).", "Our DFT code, r²SCAN single point (40 atoms, 36 k-points, with the density of states on a finer mesh, spin-polarised): 3.1 min on 16 vCPUs (Intel Xeon).", "Our DFT code, r²SCAN+SOC single point (40 atoms, 36 k-points, with the density of states on a finer mesh): 6.5 min on 16 vCPUs (Intel Xeon).", "Together these used 6.4 vCPU-hours."]}}